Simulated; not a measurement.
{"formula": "Ni2MnF6", "space_group": "P-31m", "property": "magnetic ground state among collinear orders", "method": {"name": "r²SCAN+U (U = 2.4 eV on Ni and 1.7 eV on Mn)", "program": "dft", "known_error": "On oxides and halides with a U in our tests, it told rightly whether a magnet has a net moment or is an antiferromagnet in 158 of 184, missed measured ordered moments by 0.3 μB on average, and gave an order to 10 of 11 that really have none. Its competing phases and elements may have used any of our builds. Put on one zero, their energies agreed within 0.13 meV per atom in nine of ten, but about one magnetic run in fifty ended in another state."}, "notes": ["The moments are spins alone, and a site's is that within a sphere whose radius is about 0.4 of its atom's shortest bond.", "In our tests on five chlorides and bromides, the gap in r²SCAN with a U was up to 1.5 eV too narrow. We have tested no fluoride, whose gap may be several eV too narrow."], "caution": "Some of these results are doubtful; see the notes after them.", "values": {"magnetic_order": "ferrimagnetic", "kind_of_order_is_decided_in_this_method": true, "net_moment_μB_per_formula_unit": 1.0, "magnetisation_T": 0.11, "site_moments_μB": {"Ni": -1.74, "Mn": 4.29, "F": -0.04}, "list_of_orders": [{"order": "the ground state's order (spins opposed in none of the Ni–Ni pairs at 2.97 Å and all of the Mn–Ni pairs at 3.76 Å)", "energy_meV_per_magnetic_atom": -26}, {"order": "spins opposed in 2/3 of the Ni–Ni pairs at 2.97 Å and 2/3 of the Mn–Ni pairs at 3.76 Å", "energy_meV_per_magnetic_atom": -15.9}, {"order": "spins opposed in none of the Ni–Ni pairs at 2.97 Å and half of the Mn–Ni pairs at 3.76 Å", "energy_meV_per_magnetic_atom": -13.4}, {"order": "spins opposed in all of the Ni–Ni pairs at 2.97 Å and half of the Mn–Ni pairs at 3.76 Å", "energy_meV_per_magnetic_atom": -11.2}, {"order": "parallel spins", "energy_meV_per_magnetic_atom": 0}]}, "structure": {"cell": {"a": 5.129, "c": 4.606}, "sites": [["Ni", "2c", "1/3", "2/3", 0], ["Mn", "1b", 0, 0, 0.5], ["F", "6k", 0.3416, 0, 0.2353]], "relaxed_in": "r²SCAN+U (U = 2.4 eV on Ni and 1.7 eV on Mn)", "starting_structure": "a calculated one from the Alexandria database"}, "ground_state": {"method": "r²SCAN+U", "program": "dft", "energy_above_hull_meV_per_atom": 7}, "notes_on_the_results": {"notes": ["By their coarse meshes of k-points, the list's energies can be several meV off.", "Spins are parallel out to 2.96 Å, and opposed in all of the Mn–Ni pairs at 3.75 Å and in none of the Mn–Mn pairs at 4.61 Å.", "This is the lowest state found from nine collinear starts. The list's distances and energies, per Ni or Mn atom, are from rougher runs with fewer k-points, on the structure relaxed from parallel spins. With the two compared states relaxed and with the full k-points, this state lies 27 meV per Ni or Mn atom below parallel spins. The list leaves out further states, from −12.5 up."]}}